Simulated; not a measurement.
{"property": "capture of carriers at a defect's level", "host": "4H-SiC", "formula": "SiC", "space_group": "P6_3mc", "defect": "Si on a site of C next to a vacancy of C", "symbol": "Si_C–v_C", "level": "(-1/-2)", "lies_on": "the quasi-cubic site of C and the quasi-cubic site of C", "method": "Every value is calculated by DFT, and not measured, in our plane-wave PAW DFT code. Each is under its method's name: the screened hybrid HSE06; DD-r²SCAN, which is r²SCAN with a share of 1/ε∞ = 0.151 of unscreened exact exchange; the middle-range hybrid HISS; or plain r²SCAN, whose gap is too narrow. The cell has 160 sites, on r²SCAN's lattice, with a shifted 2×2×2 k-mesh and smooth cutoffs centred on 390 eV (HSE06, DD-r²SCAN, HISS and r²SCAN). Each charge's start came from a search of many sites, shapes and spins in r²SCAN and HSE06, on an earlier build. HSE06 relaxed those starts. To find two states that a downhill path joins, one charge's structure is then given the other charge and relaxed. Each method relaxed both states at those spins, and followed each along the line through the minima, with closed shells kept unpolarised. Lower electronic states were searched for at both minima's structures, and not at the other points. The points take a looser SCF tolerance than the default, which moved a test's energy by under 0.2 meV. Where the carrier leaves its orbital on the defect, the difference of the two curves is extended as a straight line. Levels have Kumagai and Oba's correction (Phys. Rev. B 89, 195205), and count from that method's own band edges. The ions beyond the cell are added, as a second vibration that a point charge displaces, to the relaxation energies, Huang–Rhys factors, light, barriers and cross-sections. Cross-sections follow Alkauskas, Yan and Van de Walle (Phys. Rev. B 90, 075202), on each method's anharmonic curves. All take HSE06's electron–phonon coupling with the bands within 26 meV of the edge, uncorrected for the cell's charge, and a point charge's Sommerfeld factor at HSE06's harmonic mean mass. That analysis is by our own code. There is no spin–orbit coupling, dispersion term, vibrational entropy or narrowing of the gap by vibrations.", "lab_check": {"result": "This kind missed most of the marks that were set before it was compared with measurements. Only its levels passed. The figures are HSE06's, mostly for Si, Ge and GaN, and no gate oxide or silicon nitride was checked.", "levels": "Passed in HSE06 and DD-r²SCAN, and missed in the other two. 55 of 57 were found, and missed by 0.13 eV on average (10% of the gap), and by up to 0.67. DD-r²SCAN's missed by 0.13, HISS's by 0.18 and r²SCAN's by 0.28. Differences within a host missed by 0.14 eV, which is 90% of their mean size, though those over 0.2 eV had the right sign in 93% of pairs. The only three in oxides (Ga₂O₃ and ZnO) were all about 0.4 eV too shallow (34 to 71% of their depth). HSE06's gaps of GaN and AlN are 8% too narrow, and the other hybrids' 5 to 16% too wide. Oxides' gaps may be further off.", "relaxation_energies": "Missed. 20 were too large by 0.17 eV on average (53% of the measured mean), as an offset and not a factor, and the other hybrids' were larger still. In GaN about 0.07 eV of that comes from how the measured ones are defined. Changes within a host were good to 28%, and those over 0.1 eV had the right sign in 96% of pairs. Ten phonon energies were 37% too low, largely as they leave out the ions beyond the cell.", "light": "Missed. All 16 energies were too low, by 0.45 eV on average (17%; DD-r²SCAN's missed by 12% and HISS's by 11%) and by up to 1.3 in ZnO, though changes over 0.2 eV within a host all had the right sign. Ten widths in GaN were within 11% on average, but their order was unreliable.", "cross_sections": "Missed badly. 30 of 44 got a value. The 16 that release under three times their relaxation energy were off by a median factor of 10, and by up to 10⁵. The other 14 were off by a median factor of about 6,000, and by up to 10¹⁰ or more, nearly all too low, as were all 7 at attractive centres.", "barriers": "Missed. The cross-sections' own had a value for only 11, which missed by 0.02 eV on average, or as much as their size. Of the 16 classical barriers on the curves, 8 were under 0.1 eV, and the rest were 0.12 to 2.3 eV. So a high barrier or a small cross-section here doesn't show that the real capture is slow."}, "known_error": "A random sample, of 69 levels of 25 defects, was repeated in HSE06 in a cell about twice as large, at one k-point. In gaps over 2 eV the levels moved by 0.3% of the gap on average, the relaxation energies by 1.5% of their mean and the barriers by 5% of theirs. In narrower gaps those were 1.3%, 7% and 27%, the last mostly in a few cases. Cross-sections typically moved under twofold, but at worst by over 10⁵ (in Ge). By the later, fuller set of those repeats, about one in nine distances between the minima, and one in seven Huang–Rhys factors, moved by 10% or more. Searching 26 crossings in all coordinates changed their barriers by about 20% of their mean, and lowered 5 by over 0.1 eV. In a small cell, VASP's HSE06 repeated 172 sums of the two relaxation energies to 0.3% of their mean in the wider gaps, and to 0.5% in the narrower. In one more it ended in another electronic state, and was 55% higher. A barrier that rests on an extended curve is rough. Searching 61 defects again, with three times the random moves, found a lower state at 7 of their 183 stable charges (4%).", "definitions": "Q is the mass-weighted distance along the straight line from the higher charge's minimum (x = 0) to the lower's (x = 1). A charge's relaxation energy is its energy at the other's structure above its own minimum. Its phonon energy is from the cell's curvature along Q about that minimum, and its Huang–Rhys factor counts the phonons in its relaxation. A barrier on the curves is the least classical energy at which the two states meet, with the carrier at its band's edge. Tunnelling or a crossing off the line can make a real activation energy far lower, and a repulsive centre's field adds to it. Marcus's is (released − λ)²/4λ, for the mean relaxation energy λ, where the two are within twofold. A capture is inverted if it releases more than the final charge's relaxation energy. Light's energies are vertical ones, between the level and that band's edge. They're given where they lie in the gap and both charges keep the carrier on the defect, and don't show that it glows. A width is at half height, for a Gaussian. It takes one vibration along the line for all those in the cell, and so is narrower than they would give wherever soft and stiff ones both take part. A cross-section is for direct capture by many phonons alone, into one final structure, and is the coefficient over √(3kT/m), with the density-of-states mass. It leaves out capture through excited or hydrogen-like states, other vibrations, Auger capture and light, so a real one can be far larger. The carrier is taken to be in its band, though many oxides trap holes by themselves. A host's atom between the sites, with an empty site beside it, has sometimes just swung aside by about 1 Å, with its bonds whole. A small v is a vacancy.", "notes_with_values_in_HSE06_unless_they_name_another_method": ["Some of these results are doubtful; see the notes after them."], "band_gap_eV": {"HSE06": 3.14, "DD-r²SCAN": 3.5, "HISS": 3.68, "r²SCAN": 2.61}, "level_above_valence_band_eV": {"HSE06": 2.87, "DD-r²SCAN": 2.94, "HISS": 3.07, "r²SCAN": 2.42}, "distance_between_the_minima_u½Å": {"HSE06": 6.71, "DD-r²SCAN": 6.74, "HISS": 6.92, "r²SCAN": 6.63}, "longest_move_of_an_atom_Å": {"HSE06": 1.14, "DD-r²SCAN": 1.15, "HISS": 1.18, "r²SCAN": 1.12}, "part_of_each_relaxation_energy_from_ions_beyond_the_cell_eV": 0.09, "states": [{"charge": -1, "net_spin_μB": 1, "structure_in_HSE06": "One Si lies on a 4-fold site of C, with 4 Si at 2.17 to 2.22 Å. A 4-fold site of C is empty, 2.81 Å from the Si. Of the host's other atoms, these have drawn together: Si–Si from 3.08 to 2.38 Å.", "relaxation_energy_eV": {"HSE06": 0.61, "DD-r²SCAN": 0.52, "HISS": 0.6, "r²SCAN": 0.46}, "phonon_energy_meV": {"HSE06": 40, "DD-r²SCAN": 39, "HISS": 41, "r²SCAN": 38}, "Huang_Rhys_factor": {"HSE06": 14.0, "DD-r²SCAN": 12.0, "HISS": 13.0, "r²SCAN": 10.0}}, {"charge": -2, "net_spin_μB": 0, "structure_in_HSE06": "One Si lies 0.54 Å from a 4-fold site of C, with 4 Si at 2.20 to 2.25 Å and 2 C at 2.76 to 2.79 Å. One Si lies 0.48 Å from a 4-fold site of C, with 4 Si at 2.20 to 2.23 Å and 2 C at 2.83 Å. A 4-fold site of Si is empty, 1.35 Å from the Si and 1.40 Å from the Si. Those two atoms are 2.20 Å apart.", "relaxation_energy_eV": {"HSE06": 0.69, "DD-r²SCAN": 0.85, "HISS": 0.98, "r²SCAN": 0.72}, "phonon_energy_meV": {"HSE06": 30, "DD-r²SCAN": 31, "HISS": 33, "r²SCAN": 30}, "Huang_Rhys_factor": {"HSE06": 20.0, "DD-r²SCAN": 25.0, "HISS": 28.0, "r²SCAN": 22.0}}], "electron_capture": {"reaction": "Si_C–v_C(-1) + e⁻ → Si_C–v_C(-2)", "centre": "repulsive", "energy_released_eV": {"HSE06": 0.27, "DD-r²SCAN": 0.56, "HISS": 0.61, "r²SCAN": 0.18}, "Marcus's_barrier_eV": {"HSE06": 0.06, "DD-r²SCAN": 0.01, "HISS": 0.01, "r²SCAN": 0.07}, "absorbed_light_that_frees_the_carrier_eV": {"HSE06": 0.88, "DD-r²SCAN": 1.09, "HISS": 1.21, "r²SCAN": 0.64}, "doubts_on_the_cross_section": "In HSE06, DD-r²SCAN and HISS the curves cross close to the minimum at which the coupling was taken, where a coupling that is linear in the move vanishes, so the cross-section may be off tenfold or more, mostly by being too small. The coupling is that of one of several orbitals of nearly the same energy, so the carrier's own may differ.", "direct_multiphonon_cross_section_at_300_K_cm²": {"HSE06": 1.4e-20, "DD-r²SCAN": 1.1e-18, "HISS": 8.9e-20, "r²SCAN": 2.7e-22}, "its_range_among_the_hybrids_in_decades": 1.9, "in_HSE06": {"coupling_eV_per_u½Å": 0.073, "coupling_taken_at": "Si_C–v_C(-1)", "Sommerfeld_factor_at_300_K": 0.014, "coefficient_at_300_K_cm³_per_s": 2.7e-13, "cross_section_cm²": {"150 K": "under 1e-24", "450 K": 6e-19}, "its_activation_energy_near_300_K_eV": 0.29}}, "hole_capture": {"reaction": "Si_C–v_C(-2) + h⁺ → Si_C–v_C(-1)", "centre": "attractive", "energy_released_eV": {"HSE06": 2.87, "DD-r²SCAN": 2.94, "HISS": 3.07, "r²SCAN": 2.42}, "barrier_rests_on_an_extended_curve_in": "HSE06, DD-r²SCAN and r²SCAN", "barrier_on_the_curves_eV": {"HSE06": "1.5 to over 2.5, by where the extension begins", "HISS": "not found, as the level stops moving", "r²SCAN": "1.0 to 1.7, by where the extension begins"}, "Marcus's_barrier_eV": {"HSE06": 1.91, "DD-r²SCAN": 1.85, "HISS": 1.64, "r²SCAN": 1.44}, "emitted_light_eV": {"HSE06": 2.26, "DD-r²SCAN": 2.41, "HISS": 2.47, "r²SCAN": 1.97}, "doubts_on_the_cross_section": "An attractive centre often captures much faster through its hydrogen-like states.", "direct_multiphonon_cross_section_at_300_K_cm²": {"DD-r²SCAN": 6.7e-22}, "in_HSE06": {"coupling_eV_per_u½Å": 0.0069, "coupling_taken_at": "Si_C–v_C(-1)", "Sommerfeld_factor_at_300_K": 27.0}}, "agreement_between_methods": {"the_level_lies": {"in the gap's upper half": "HSE06, DD-r²SCAN, HISS and r²SCAN"}, "the_electron's_capture_is": {"not inverted": "HSE06, DD-r²SCAN, HISS and r²SCAN"}, "the_hole's_capture_is": {"inverted": "HSE06, DD-r²SCAN, HISS and r²SCAN"}, "range_of_λ_among_the_hybrids_as_percent_of_its_mean": 20}, "atoms_in_HSE06": {"orbital_that_takes_the_carrier": "By Löwdin's projections at x = 0.4 and one k-point, which can make like atoms differ, it has 22% on Si5 (mostly p), 20% on Si4 (mostly p), 11% on Si2 (mostly p), 7% on C1 (mostly p) and 6% on C2 (mostly p), and 6% on the half of the atoms that is furthest from the defect.", "bonds_and_near_distances_that_change_most_Å_from_-1_to_-2": ["Si2–C2 1.925 → 2.785", "Si2–C1 1.918 → 2.760", "Si2–Si4 2.992 → 2.239", "Si2–Si5 2.988 → 2.247", "Si4–Si5 2.90 → 3.32", "Si2–Si3 2.380 → 2.238", "C2–Si9 1.892 → 1.810"], "columns": "atom | place at x = 0, in Å from the defect's middle | move to x = 1, in Å | moments at x = 0 and 1, in μB", "nearest_atoms": ["Si1 | 0.69 1.22 0.00 | -0.22 -0.03 0.14 | 0.01 0.00", "Si2 | -1.11 0.18 0.75 | 0.43 -0.87 -0.59 | 0.09 0.00", "Si3 | -2.23 -1.92 0.68 | -0.14 -0.14 0.04 | 0.07 0.00", "Si4 | -0.61 -1.26 -1.83 | -0.07 0.08 -0.20 | 0.19 0.00", "Si5 | 0.84 -2.08 0.54 | 0.13 -0.04 0.15 | 0.20 0.00", "Si6 | 0.85 1.42 -2.15 | -0.01 0.01 0.10 | 0.01 0.00", "Si7 | 2.58 0.42 0.70 | -0.08 0.05 -0.01 | 0.01 0.00", "Si8 | 0.80 3.33 0.70 | -0.05 -0.01 0.03 | 0.00 0.00", "C1 | -2.34 1.45 0.00 | 0.00 0.05 -0.08 | 0.02 0.00", "C2 | -0.74 0.53 2.60 | 0.09 0.01 0.05 | 0.02 0.00", "Si9 | 0.84 1.43 3.13 | 0.00 -0.01 0.03 | 0.00 0.00"]}, "curves_in_HSE06": {"columns": "x | Q in u½Å | the cell's energy in eV above its own minimum, of Si_C–v_C(-1) | of Si_C–v_C(-2). Brackets mark a point that the curve leaves out, as one charge's electrons are changing their state there or before it, and a dash one that wasn't obtained.", "points": ["-0.46 | -3.10 | 2.594 | (3.544)", "-0.35 | -2.34 | 1.411 | (2.315)", "-0.24 | -1.61 | 0.624 | 1.464", "-0.14 | -0.95 | 0.201 | 0.962", "0.00 | 0.00 | 0.000 | 0.600", "0.10 | 0.67 | 0.076 | 0.526", "0.20 | 1.34 | 0.259 | 0.531", "0.30 | 2.01 | 0.486 | 0.557", "0.40 | 2.69 | 0.707 | 0.560", "0.50 | 3.36 | (0.881) | 0.517", "0.60 | 4.03 | (0.832) | 0.423", "0.70 | 4.70 | (0.727) | 0.294", "0.80 | 5.37 | (0.616) | 0.156", "0.90 | 6.04 | (0.534) | 0.045", "1.00 | 6.71 | (0.518) | 0.000", "1.18 | 7.93 | (0.764) | 0.201", "1.31 | 8.78 | (1.197) | 0.620", "1.45 | 9.74 | (1.960) | 1.398", "1.61 | 10.80 | (3.065) | 2.568"]}, "host_crystal": {"primitive_cell_Å": ["3.0779 0.0000 0.0000", "-1.5390 2.6655 0.0000", "0.0000 0.0000 10.0772"], "supercell_matrix": [[0, 4, 0], [2, -1, -1], [-5, -2, 0]], "nearest_image_Å": 12.3, "means_over_directions_in_r²SCAN": {"optical_permittivity": 6.64, "static_permittivity": 10.0, "mean_longitudinal_optical_phonon_meV": 121}, "masses_of_one_band_and_valley_in_HSE06": {"electron": {"density_of_states": 0.35, "harmonic_mean": 0.34}, "hole": {"density_of_states": 1.6, "harmonic_mean": 0.68}}}, "notes_on_the_results": {"notes_with_values_in_HSE06_unless_they_name_another_method": ["The search for starts, in HSE06 or r²SCAN, met a state well under its own lowest Si_C–v_C(-2), at this charge or another, in which the host had rearranged further or another defect had formed. That state wasn't taken as a start.", "In Si_C–v_C(-2) an atom has taken another's site.", "In HSE06 the range of the hole's barrier includes an extension from a point at which two orbitals seem to mix, which tends to be too high.", "In HSE06, DD-r²SCAN, HISS and r²SCAN the carrier changes its orbital on the defect between the minima. The curves keep to one orbital, so barriers beyond that change are less sure.", "In HSE06, DD-r²SCAN, HISS and r²SCAN an atom moves by over 0.6 Å, so one straight vibration describes the change only roughly.", "In HISS the level stops moving along the line before it reaches the valence band. An excited state, which an extended curve may follow, or other motions could still take it there, so this doesn't show that holes are captured slowly."]}, "run_times": ["HSE06 relaxation and search for lower electronic states in our DFT code, 3 runs (159 atoms): 22 to 31 s each on one H100.", "HSE06 in our DFT code: both charges' relaxations, the points of both curves, and the searches for lower electronic states (159 atoms): 275 s on one H100.", "HSE06 relaxation of the perfect supercell, and band edges in the primitive cell, in our DFT code (160 atoms): 12 s on one H200.", "HSE06 electron–phonon couplings with the band edges in our DFT code (159 atoms): 107 s on one H100.", "DD-r²SCAN in our DFT code: both charges' relaxations, the points of both curves, and the searches for lower electronic states (159 atoms): 279 s on one H100.", "DD-r²SCAN relaxation of the perfect supercell, and band edges in the primitive cell, in our DFT code (160 atoms): 15 s on one H100.", "HISS in our DFT code: both charges' relaxations, the points of both curves, and the searches for lower electronic states (159 atoms): 306 s on one H100.", "HISS relaxation of the perfect supercell, and band edges in the primitive cell, in our DFT code (160 atoms): 33 s on one H200.", "r²SCAN in our DFT code: both charges' relaxations, the points of both curves, and the searches for lower electronic states (159 atoms): 1,165 s on 32 vCPUs (AMD EPYC 9755).", "r²SCAN relaxation of the perfect supercell, and band edges in the primitive cell, in our DFT code (160 atoms): 17 s on 32 vCPUs (AMD EPYC)."]}